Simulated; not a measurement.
{"formula": "TlSr2NdCu2O7", "space_group": "Pmm2", "property": "magnetic ground state among collinear orders", "method": {"name": "r²SCAN", "program": "our DFT code", "known_error": "On insulators without a U in our tests, it told rightly whether a magnet has a net moment or is an antiferromagnet in 124 of 135, missed measured ordered moments by 0.4 μB on average, and gave an order to 9 of 22 that really have none. Its competing phases and elements may have used any of our builds. Put on one zero, their energies agreed within 0.13 meV per atom in nine of ten, but about one magnetic run in fifty ended in another state."}, "notes": ["The moments are spins alone, and a site's is that within a sphere whose radius is about 0.4 of its atom's shortest bond.", "The values with spin–orbit coupling rest on a further run, with no atom moved and the spins started along c. All the others leave it out. That run, and the one without it on the same k-points, are VASP's in r²SCAN, since our DFT code can't add it with our PAW files that hold 4f electrons in the core. VASP's hold them there too.", "Nd is calculated as trivalent, with its 4f electrons held in the core, so their moment and levels are left out. Its PAW file is pslibrary's, regenerated with an added f projector that was set by agreement with VASP.", "The ground state's values with spin–orbit coupling are our DFT code's without it, plus the changes that VASP finds in r²SCAN, since our DFT code can't add it with our PAW files that hold 4f electrons in the core."], "caution": "Some of these results are doubtful; see the notes after them.", "structure": {"cell": {"a": 3.832, "b": 12.1, "c": 3.847}, "sites": [["Tl", "1a", 0, 0, 0], ["Sr", "2h", 0.5, 0.2056, 0.4437], ["Nd", "1d", 0.5, 0.5, 0.4415], ["Cu", "2g", 0, 0.3566, 0.9411], ["O", "1c", 0.5, 0, 0.3617], ["O", "2g", 0, 0.1715, 0.9236], ["O", "2g", 0, 0.3712, 0.441], ["O", "2h", 0.5, 0.3718, 0.942]], "relaxed_in": "r²SCAN", "starting_structure": "a calculated one from the Materials Project"}, "values": {"magnetic_order_without_4f_moments": "antiferromagnetic", "kind_of_order_is_decided_in_this_method": true, "net_moment_without_4f_moments_μB_per_formula_unit": 0.0, "site_moments_without_4f_moments_μB": {"Cu": [0.5, -0.5]}, "with_spin_orbit": {"sizes_of_spin_moments_without_4f_moments_μB": {"Cu": 0.49}}, "without_it_on_the_same_k_points": {"sizes_of_spin_moments_without_4f_moments_μB": {"Cu": 0.5}}, "list_of_orders": [{"order": "the ground state's order (spins opposed in all of the Cu–Cu pairs at 3.48 Å, all at 3.83 Å and all at 8.64 Å)", "energy_meV_per_magnetic_atom": -65}, {"order": "spins opposed in all of the Cu–Cu pairs at 3.48 Å, all at 3.83 Å and none at 8.64 Å", "energy_meV_per_magnetic_atom": -65}, {"order": "spins opposed in none of the Cu–Cu pairs at 3.48 Å, all at 3.83 Å and all at 8.64 Å", "energy_meV_per_magnetic_atom": -61}, {"order": "spins opposed in none of the Cu–Cu pairs at 3.48 Å, all at 3.83 Å and none at 8.64 Å", "energy_meV_per_magnetic_atom": -61}, {"order": "parallel spins (0.2 μB on Cu)", "energy_meV_per_magnetic_atom": 0}]}, "ground_state": {"method": "r²SCAN", "program": "our DFT code", "energy_above_hull_meV_per_atom": 0}, "notes_on_the_results": {"notes": ["By their coarse meshes of k-points, the list's energies can be several meV off.", "Spins are opposed in all of the Cu–Cu pairs at 3.47 Å and in all at 3.83 Å. The pairs that O bridges at over 140° are Cu–O–Cu at 3.83 Å (169°) and 3.85 Å (170°), all opposed.", "This is the lowest state found from 19 collinear starts. The list's distances and energies, per Cu, are from rougher runs with fewer k-points, on the structure relaxed from parallel spins. With the two compared states relaxed and with the full k-points, this state lies 61 meV per Cu below the state without moments. The list leaves out the state without moments, which lies at −0.7. In the list, the state at 0 is a metal.", "Without a U, the gap in r²SCAN of a compound with moments on an open d shell can be several times too narrow."]}}